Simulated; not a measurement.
{"formula": "ZnGeO3", "space_group": "Pmma", "property": "band gap", "method": {"name": "HSE06, without phonons or spin–orbit coupling, but for the values that name the coupling", "program": "dft", "known_error": "In our tests on 31 oxides and halides of Zn, Cd, Ga, In, Ge, Sn or Sb, HSE06's gap was nearly always narrower than the measured one, by 0.55 eV on average."}, "values": {"band_gap_eV": 2.96, "gap_type": "direct", "valence_top_at": "Γ", "conduction_bottom_at": "Γ", "least_direct_gap_eV": 2.96, "band_gap_with_spin_orbit_eV": 2.96}, "structure": {"cell": {"a": 8.324, "b": 2.991, "c": 4.756}, "sites": [["Zn", "2a", 0, 0, 0], ["Ge", "2f", 0.25, 0.5, 0.4477], ["O", "2e", 0.25, 0, 0.6615], ["O", "4j", 0.0823, 0.5, 0.2317]], "relaxed_in": "r²SCAN", "starting_structure": "a calculated one from the Open Quantum Materials Database"}, "ground_state": {"method": "r²SCAN", "program": "dft", "energy_above_hull_meV_per_atom": 88, "band_gap_eV": 1.66, "magnetic_order": "none"}, "notes_on_the_results": {"notes": ["Spin–orbit coupling doesn't change the gap in r²SCAN on this structure, and so is taken not to change HSE06's.", "The remaining notes are on the crystal's structure and ground state.", "Another structure of this formula, one from the Materials Project in space group R-3, lies 72 meV per atom below the crystal."]}, "run_times": {"this_property": ["HSE06 single point with band energies (10 atoms, 96 k-points, bands at 2 k-points): 14 s on 16 vCPUs (AMD EPYC).", "r²SCAN+SOC single point with band energies (10 atoms, 80 k-points, with a search for the band edges over many further k-points): 7 s on 16 vCPUs (AMD EPYC).", "Together these used 5.6 vCPU-minutes.", "Of these, the runs added for a study of the band edges with spin–orbit coupling (methods run: r²SCAN+SOC) used 1.9 vCPU-minutes.", "A calculation may also rest on runs that weren't added for it."]}}